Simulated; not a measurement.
{"formula": "CaCrO3", "space_group": "Pnma", "property": "magnetic ground state among collinear orders", "method": {"name": "r²SCAN+U (U = 1 eV on Cr)", "program": "dft", "known_error": "On oxides and halides with a U in our tests, it told rightly whether a magnet has a net moment or is an antiferromagnet in 158 of 184, missed measured ordered moments by 0.3 μB on average, and gave an order to 10 of 11 that really have none."}, "notes": ["The moments are spins alone, and a site's is that within a sphere whose radius is about 0.4 of its atom's shortest bond."], "caution": "Some of these results are doubtful; see the notes after them.", "values": {"magnetic_order": "antiferromagnetic", "kind_of_order_is_decided_in_this_method": true, "net_moment_μB_per_formula_unit": 0.0, "site_moments_μB": {"Cr": [1.63, -1.63]}, "list_of_orders": [{"order": "spins opposed in all of the Cr–Cr pairs at 3.72 Å, half at 3.76 Å and all at 5.26 Å", "energy_meV_per_magnetic_atom": -9.4}, {"order": "the ground state's order (spins opposed in all of the Cr–Cr pairs at 3.72 Å, all at 3.76 Å and none at 5.26 Å)", "energy_meV_per_magnetic_atom": -8.6}, {"order": "spins opposed in all of the Cr–Cr pairs at 3.72 Å, half at 3.76 Å and none at 5.26 Å", "energy_meV_per_magnetic_atom": -6.5}, {"order": "spins opposed in all of the Cr–Cr pairs at 3.72 Å, none at 3.76 Å and none at 5.26 Å", "energy_meV_per_magnetic_atom": -5.8}, {"order": "parallel spins", "energy_meV_per_magnetic_atom": 0}]}, "structure": {"cell": {"a": 5.377, "b": 7.401, "c": 5.272}, "sites": [["Ca", "4c", 0.0399, 0.25, 0.4931], ["Cr", "4a", 0, 0, 0], ["O", "4c", 0.4861, 0.25, 0.5682], ["O", "8d", 0.2065, 0.536, 0.7177]], "relaxed_in": "r²SCAN+U (U = 1 eV on Cr)", "starting_structure": "a calculated one from the Materials Project"}, "measured": ["The measured magnetic order is antiferromagnetic, in a C-type pattern, at 3.5 K, by neutron diffraction, on a powder (Komarek et al., arXiv:0804.1071, 2008).", "The measured ordered moment of its Cr atoms is 1.2 μB, at a low temperature, by neutron diffraction, on a powder (Komarek et al., arXiv:0804.1071, 2008).", "A real order can be non-collinear, or repeat over a longer distance than any of the few arrangements that are calculated.", "An ordered moment that is measured by neutrons includes the orbital part, and in an antiferromagnet is lowered by zero-point fluctuations of the spins, while a calculated one is the spin within a sphere."], "ground_state": {"method": "r²SCAN+U", "program": "dft", "energy_above_hull_meV_per_atom": 46}, "notes_on_the_results": {"notes": ["By their coarse meshes of k-points, the list's energies can be several meV off.", "Spins are opposed in all of the Cr–Cr pairs at 3.70 Å and in all at 3.76 Å. The spins form alternating (110) layers, 2.2 Å apart. The pairs that O bridges at over 140° are Cr–O–Cr at 3.70 Å (158°) and 3.76 Å (157°), all opposed.", "This is the lowest state found from 23 collinear starts. The list's distances and energies, per Cr, are from rougher runs with fewer k-points, on the structure relaxed from parallel spins. With the two compared states relaxed and with the full k-points, this state lies 15.7 meV per Cr below parallel spins. The order that is lowest in the list has no final run to set against this one, so the pattern of the opposed spins is in doubt. The list leaves out further states, from −1.3 up.", "The electrons with a U may settle in several states, and this is the lowest that a search found in this cell.", "In our tests on oxides of tetravalent or pentavalent Cr, so narrow a gap in r²SCAN with a U was typically a quarter of HSE06's. So it may be several times too narrow, though the only one that we could set against measurement was too wide."]}}